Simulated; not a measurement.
{"formula": "LiAgHfTe3", "space_group": "P2_1/m", "property": "Bader charges", "method": {"name": "r²SCAN+rVV10, with Bader's analysis of the density", "program": "our DFT code", "known_error": "In our tests on over 100 crystals, our DFT code's and VASP's mean charges of an element differed by 0.01 e in the median, and by about 0.3 e at most, in perchlorates, where our DFT code's match a calculation with all the electrons."}, "notes": ["Sites are numbered by element in the order of the structure's list, and are given only where an element's atoms differ by 0.05 e or more.", "A Bader charge is not an oxidation state: in a salt it's usually smaller, and in an alloy it also counts how the atoms share the space.", "Our own script averages the atoms' charges, and gives any maximum of the density on a bond between two like atoms of a non-metal or metalloid to those atoms.", "The values leave out spin–orbit coupling.", "The remaining notes are on the crystal's structure and ground state.", "r²SCAN+rVV10 puts Cu's and Ag's filled d levels too high, so such a compound's gap is typically 0.6 to 1.1 eV too narrow, and can close.", "With spin–orbit coupling a gap in r²SCAN+rVV10 is usually too narrow, so it needn't be nearer the real one than the gap without."], "structure": {"cell": {"a": 8.169, "b": 4.087, "c": 9.898, "beta": 104}, "sites": [["Li", "2e", 0.1675, 0.25, 0.1756], ["Ag", "2e", 0.4202, 0.25, 0.9065], ["Hf", "2e", 0.8084, 0.25, 0.3246], ["Te", "2e", 0.4182, 0.25, 0.6328], ["Te", "2e", 0.7882, 0.25, 0.0304], ["Te", "2e", 0.9231, 0.25, 0.6379]], "relaxed_in": "r²SCAN+rVV10", "starting_structure": "a calculated one from the Alexandria database"}, "values": {"mean_charges_e": {"Li": 0.9, "Ag": 0.02, "Hf": 1.84, "Te": -0.92}, "charges_of_unlike_sites_e": {"Te1": -0.76, "Te2": -0.87, "Te3": -1.13}, "mean_basin_volumes_Å3": {"Li": 4.6, "Ag": 20.5, "Hf": 15.0, "Te": 40.1}}, "ground_state": {"method": "r²SCAN+rVV10", "program": "our DFT code", "energy_above_hull_meV_per_atom": 39, "magnetic_order": "none"}, "run_times": {"this_property": ["Our DFT code, r²SCAN+rVV10 single point with Bader charges (12 atoms, 120 k-points): 17 s on 16 vCPUs (Intel Xeon)."]}}